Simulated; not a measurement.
{"formula": "Ca8In", "space_group": "I4/mmm", "property": "plasma frequency and Fermi velocity", "method": {"name": "r²SCAN", "program": "The DFT code and BoltzTraP2 26.3.1", "known_error": "In our tests on 28 metals, its plasma frequencies missed the measured ones by 13% in the median and were mostly too high, most of all in the magnets Fe and FeSn, at 1.7 and 2.6 times the measured."}, "notes": ["BoltzTraP2 interpolated the bands from 430 irreducible k-points. The sums over the Fermi surface are at 300 K, without spin–orbit coupling. The plasma frequency is Drude's, unscreened. All electrons are taken to have one mean free path λ, which isn't calculated. Correlations that make electrons heavier are left out."], "values": {"plasma_frequency_eV": 2.98, "rms_fermi_velocity_1e5_m_per_s": 4.43, "resistivity_times_mean_free_path_1e-16_ohm_m2": 26.7, "lowest_plasma_frequency_eV": 2.89, "highest_plasma_frequency_eV": 3.13, "resistivity_times_mean_free_path_along_best_axis_1e-16_ohm_m2": 24.8, "resistivity_times_mean_free_path_along_worst_axis_1e-16_ohm_m2": 27.8}, "structure": {"cell": {"a": 11.292, "c": 5.39}, "sites": [["Ca", "8h", 0.3444, 0.3444, 0], ["Ca", "8i", 0.3225, 0, 0], ["In", "2a", 0, 0, 0]], "relaxed_in": "r²SCAN", "starting_structure": "a calculated one from the Alexandria database"}, "ground_state": {"method": "r²SCAN", "program": "dft", "energy_above_hull_meV_per_atom": 59, "magnetic_order": "none"}, "notes_on_the_results": {"notes": ["The plasma frequency is 2.89 eV in the ab plane and 3.13 along c, with a root mean square of 2.98. On their own k-mesh, these sums have 0.66 states per eV and atom at the Fermi level.", "The resistivity times λ is 27.8 × 10⁻¹⁶ Ω m² in the ab plane and 24.8 along c, with a harmonic mean of 26.7."]}, "run_times": {"this_property": ["r²SCAN single point with band energies (9 atoms, 160 k-points, bands at 31 k-points): 27 s on 4 vCPUs (Intel Xeon).", "r²SCAN single point with band energies, 6 runs (9 atoms, 160 k-points): from 5 s (bands at 78 k-points) to 15 s (bands at 320 k-points) on 16 vCPUs (AMD EPYC), summing to 66 s.", "BoltzTraP2, band interpolation and Boltzmann transport, 4 runs (9 atoms, 8 bands): from 3 s (159 irreducible k-points) to 4 s (78 irreducible k-points) on 4 vCPUs (Intel Xeon), summing to 14 s.", "Together these used 20 vCPU-minutes."]}}